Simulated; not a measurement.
{"formula": "Si5H8Cl4", "space_group": "I-4", "property": "band gap", "method": {"name": "HSE06, without phonons or spin–orbit coupling, but for the values that name the coupling", "program": "dft", "known_error": "In our tests on crystals of molecules or rare-gas atoms, HSE06's gap was 2 to 4.6 eV narrower than our G₀W₀'s and 3.8 narrower than one measured band gap, though 0.3 above one edge of absorption."}, "notes": ["Coordinates of k are in the reciprocal axes of the conventional cell."], "structure": {"cell": {"a": 9.075, "c": 6.914}, "sites": [["Si", "2a", 0, 0, 0], ["Si", "8g", 0.0681, 0.1945, 0.2051], ["H", "8g", 0.0094, 0.174, 0.4029], ["H", "8g", 0.0267, 0.3412, 0.1286], ["Cl", "8g", 0.193, 0.7033, 0.7636]], "relaxed_in": "r²SCAN+rVV10", "starting_structure": "a measured one from the Crystallography Open Database"}, "values": {"band_gap_eV": 4.68, "gap_type": "direct", "valence_top_at": "zone-boundary point k = (0.5, 0.5, 0)", "conduction_bottom_at": "zone-boundary point k = (0.5, 0.5, 0)", "least_direct_gap_eV": 4.68, "band_gap_with_spin_orbit_eV": 4.68}, "ground_state": {"method": "r²SCAN+rVV10", "program": "dft", "energy_above_hull_meV_per_atom": 32, "band_gap_eV": 4.01, "magnetic_order": "none"}, "notes_on_the_results": {"notes": ["Spin–orbit coupling doesn't change the gap in r²SCAN on this structure, and so is taken not to change HSE06's."]}, "run_times": {"this_property": ["HSE06 single point with band energies (17 atoms, 3×3×3 k-mesh, bands at 4 k-points): 14 s on 16 vCPUs (AMD EPYC).", "r²SCAN single point, 2 runs (17 atoms): 9 s (32 k-points) and 17 s (160 k-points) on 4 vCPUs (AMD EPYC).", "r²SCAN single point with band energies (17 atoms, 32 k-points, bands at 43 k-points): 8 s on 16 vCPUs (AMD EPYC).", "r²SCAN single point with band energies (17 atoms, 32 k-points, bands at 6 k-points): 10 s on 4 vCPUs (AMD EPYC).", "r²SCAN+SOC single point with band energies (17 atoms, 32 k-points, with a search for the band edges over many further k-points): 19 s on 16 vCPUs (AMD EPYC).", "Together these used 13 vCPU-minutes.", "Of these, the runs added for a study of the band edges with spin–orbit coupling (methods run: r²SCAN, r²SCAN+SOC) used 9.6 vCPU-minutes.", "A calculation may also rest on runs that weren't added for it."]}}